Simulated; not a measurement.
{"fragment": "H", "formula": "H", "face": "CoSi(100)", "about": "Part of a network of reactions for the thermal atomic layer deposition of CoSi on itself. The slab was cut from the crystal at rev-vdW-DF2's lattice (a = 4.419 Å), and is 7.5 Å thick, with its lowest 50% of atoms held and Co and Si outermost. In rev-vdW-DF2 it had the lowest surface energy, by only 1 to 3%, of 29 endings of 6 low-index faces that aren't polar, each in its smallest cell, at chemical potentials midway between those of the film's equilibria with its two neighbouring solids. In rev-vdW-DF2's tests of this slab with Cl, CO and an adatom, a finer k-mesh than the energies' moved an energy of adsorption by up to 0.008 eV (0.5%), a wider cell (where the site was the same) by 0.005 eV (0.3%), and more held layers by 0.01 eV (0.7%), where the percentages are of those energies' mean size. The clean slab has no moment in rev-vdW-DF2, but r²SCAN+rVV10 has a magnetic state that is 20 meV an atom lower, which isn't used.", "method": "Plane-wave PAW DFT. rev-vdW-DF2 made the structures and vibrations, from starts that learned potentials proposed, and r²SCAN+rVV10, optB88-vdW and RPBE are single points on those structures. optB88-vdW is close kin to rev-vdW-DF2, so their agreement shows little, and RPBE has no dispersion, so it binds large fragments too weakly. A star marks what is adsorbed. Each fragment is alone in its cell on a clean face, where a film that grows is crowded and rough. Energies are electronic, with no zero-point energy unless they say so. The slab is Co48Si48, with its lowest 48 atoms held, in a cell of 1.17 nm² by 22.5 Å, with a dipole correction. Its k-mesh is 2×2 shifted for structures and 3×3 for energies, which are extrapolated from a Gaussian smearing of 0.2 eV. Each energy had a search for lower electronic states. rev-vdW-DF2's also tested for a magnet, and the other methods have spin only where it found one. Free molecules and solids were relaxed in rev-vdW-DF2 too, in cells and meshes of their own, and each method has one cutoff for them and the slab. Atoms count as bonded within 1.22 times the sum of their covalent radii plus 0.1 Å, and hollows of different stacking aren't told apart. Wavenumbers are with the slab held still, so by the reduced mass the stretch of a bond to one of its atoms is too low, by up to about half where that atom is much the lighter.", "search": "The learned potential PET-MAD relaxed 32 starts, which were made by docking it at random sites. Another learned potential relaxed 48 more starts. DFT relaxed 5 of the proposed structures.", "known_errors": ["Against 9 binding energies of H, O and small molecules on Ru, Rh and Ir, derived from measurements, the mean absolute error was 0.33 eV (29% of the mean size) in rev-vdW-DF2, 0.49 (43%) in r²SCAN+rVV10, 0.33 (29%) in optB88-vdW and 0.29 (25%) in RPBE. In rev-vdW-DF2, all of them were too strong. RPBE's error is mostly that of NH₃ and two alkanes, which it binds too weakly or not at all. In rev-vdW-DF2, 7 differences between them of over 0.2 eV (0.61 on average) were 25% off, and 100% had the right sign. So rev-vdW-DF2 missed our pass mark (0.2 eV and 25%, with differences under 50% off and 85% right in sign). Trends between faces are barely tested. No measured case had a halogen, a precursor or a large ligand, or was on Mo or a compound.", "A random 75 early fragments were searched again, about three times as hard and from another seed. In rev-vdW-DF2 that found a state over 0.1 eV lower (3% of a mean formation energy) in 6 of them, by at most 0.8 eV. The larger ones among them had had about 50 to 65 starts on PET-MAD, where later ones have 112."], "formation_energy_eV": {"reaction": "0.5 H2(g) → H*", "rev-vdW-DF2": -0.22, "r²SCAN+rVV10": -0.29, "optB88-vdW": -0.19, "RPBE": -0.12, "range": "0.17 eV, 83% of their mean size (0.10 eV without RPBE)", "signs": "agree"}, "in_rev-vdW-DF2": {"bonded": "H to 1 Co and 1 Si", "bonds_to_the_slab_Å": {"H1–Co(s)": [1.64], "H1–Si(s)": [1.73]}, "bader_charge_e": -0.46, "work_function_eV": {"clean": 4.79, "with_it": 4.83}, "d_band_centre_of_the_bonded_atoms_when_clean_eV": -1.05, "largest_move_of_a_slab_atom_Å": 0.08, "wavenumbers_cm-1": "494 881 1392", "poses_and_their_eV_above_it_on_the_structures_mesh": [["H to 1 Co and 1 Si", 0.0], ["H to 1 Co", 0.06], ["H to 1 Co and 1 Si", 0.06], ["H to 2 Co", 0.21]], "structure_Å": "H1 0.00 0.00 1.20; Si(s) 0.77 -1.01 0.03; Co(s) -0.25 1.10 0.01"}, "run_times": ["a search for a fragment's poses with the learned potential PET-MAD (97 atoms): 80 s on 16 vCPUs (AMD EPYC).", "relaxations with a learned potential, and not DFT (97 atoms): 5 s on one shared H100.", "rev-vdW-DF2 relaxation of a slab, 6 runs (96 to 97 atoms): 26 to 91 s each on 16 vCPUs (AMD EPYC).", "rev-vdW-DF2 single point on a slab, with a search for lower electronic states, 4 runs (96 to 97 atoms): 20 to 827 s each on 16 vCPUs (AMD EPYC).", "r²SCAN+rVV10 single point on a slab, with a search for lower electronic states, 2 runs (96 to 97 atoms): 140 to 192 s each on 16 vCPUs (AMD EPYC).", "optB88-vdW single point on a slab, with a search for lower electronic states, 2 runs (96 to 97 atoms): 38 to 77 s each on 16 vCPUs (AMD EPYC).", "RPBE single point on a slab, with a search for lower electronic states, 2 runs (96 to 97 atoms): 33 to 70 s each on 16 vCPUs (AMD EPYC).", "rev-vdW-DF2 force constants of an adsorbate by finite differences in the DFT code (97 atoms): 143 s on 16 vCPUs (AMD EPYC)."]}